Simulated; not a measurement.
{"formula": "CuAu3Te2", "space_group": "R-3m", "property": "spin–orbit splittings at the band edges", "method": {"name": "r²SCAN with spin–orbit coupling", "program": "dft", "known_error": "In our tests on 11 semiconductors with no atom heavier than tellurium, r²SCAN's split-off energies were typically 5% under the measured ones (in Carrier and Wei, arXiv:cond-mat/0403409), while its gaps are usually too narrow, and its spin splittings have had only one test against measurement (Sakano et al., arXiv:1205.3005)."}, "notes": ["The bands, and so the gap, were made self-consistent with spin–orbit coupling, with no atom moved.", "The crystal has an inversion, which with time reversal keeps every level twofold, so no band's spins are split.", "Coordinates of k are in the reciprocal axes of the conventional cell.", "The remaining notes are on the crystal's structure and ground state.", "r²SCAN+rVV10 puts Cu's and Ag's filled d levels too high, so such a compound's gap is typically 0.6 to 1.1 eV too narrow, and can close.", "With spin–orbit coupling a gap in r²SCAN+rVV10 is usually too narrow, so it needn't be nearer the real one than the gap without."], "structure": {"cell": {"a": 7.945, "c": 8.833}, "sites": [["Cu", "3a", 0, 0, 0], ["Au", "9d", 0.5, 0, 0.5], ["Te", "6c", 0, 0, 0.3023]], "relaxed_in": "r²SCAN+rVV10", "starting_structure": "a calculated one from the Open Quantum Materials Database"}, "values": {"r²SCAN_gap_without_the_coupling_eV": 1.05, "r²SCAN_gap_with_the_coupling_eV": 0.83, "valence_top_at": "zone-boundary point k = (0.5, 0, 0.5)", "conduction_bottom_at": "Γ", "valence_spin_splitting_meV": 0, "valence_spin_splitting_coefficient_α_eV_Å": 0, "conduction_spin_splitting_meV": 0, "conduction_spin_splitting_coefficient_α_eV_Å": 0}, "ground_state": {"method": "r²SCAN+rVV10", "program": "dft", "energy_above_hull_meV_per_atom": 88, "magnetic_order": "none"}, "notes_on_the_results": {"notes": ["Without the coupling, neither edge is a threefold level that lies clear of the other bands, so no split-off energy is given."]}, "run_times": {"this_property": ["r²SCAN single point, 2 runs (6 atoms): 7 s (54 k-points) and 11 s (250 k-points) on 4 vCPUs (AMD EPYC).", "r²SCAN single point with band energies, 3 runs (6 atoms, 54 k-points): from 7 s (bands at 12 k-points) to 12 s (bands at 69 k-points) on 4 vCPUs (AMD EPYC), summing to 29 s.", "r²SCAN+SOC single point with band energies (6 atoms, 54 k-points, with a search for the band edges over many further k-points): 18 s on 16 vCPUs (Intel Xeon).", "Together these used 7.9 vCPU-minutes."]}}